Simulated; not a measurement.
{"formula": "Cu3Sn", "space_group": "Cmcm", "property": "relaxed structure and ground state", "method": {"name": "vdW-DF2", "program": "VASP 6.6.1", "in_general": "The crystal is relaxed with density functional theory in VASP, a plane-wave PAW code, using vdW-DF2, a nonlocal van der Waals functional, with spin. DFT starts from a learned potential's guess (PET-MAD or PET-OMat) where that lies near the starting structure, and from the starting structure too where the guess goes far. A few collinear magnetic orders are tried wherever a moment survives, and the relaxation keeps the starting symmetry unless such an order lowers it. All this is at 0 K, for perfectly ordered crystals, without zero-point energy, spin–orbit coupling or a Hubbard U. VASP gives the energies, forces and stresses, and our own optimiser moves the atoms and the cell, with the stress corrected for the finite cutoff."}, "values": {"volume_Å3_per_atom": 17.02, "density_g_per_cm3": 7.54, "formation_energy_eV_per_atom": 0.109, "band_gap_eV": 0.0, "magnetic_order": "none"}, "structure": {"cell": {"a": 5.616, "b": 55.475, "c": 4.371}, "sites": [["Cu", "4c", 0, 0.0246, 0.25], ["Cu", "4c", 0, 0.124, 0.25], ["Cu", "4c", 0, 0.2243, 0.25], ["Cu", "4c", 0, 0.3246, 0.25], ["Cu", "4c", 0, 0.4243, 0.25], ["Cu", "8g", 0.2482, 0.9847, 0.25], ["Cu", "8g", 0.2431, 0.5847, 0.25], ["Cu", "8g", 0.2449, 0.6852, 0.25], ["Cu", "8g", 0.2459, 0.7853, 0.25], ["Cu", "8g", 0.2449, 0.8852, 0.25], ["Sn", "4c", 0, 0.5357, 0.25], ["Sn", "4c", 0, 0.6368, 0.25], ["Sn", "4c", 0, 0.7371, 0.25], ["Sn", "4c", 0, 0.837, 0.25], ["Sn", "4c", 0, 0.9362, 0.25]], "relaxed_in": "vdW-DF2", "starting_structure": "a measured one from the Crystallography Open Database", "before_relaxation": {"space_group": "Cmcm", "cell": {"a": 5.52, "b": 47.79, "c": 4.333}, "sites": [["Cu", "4c", 0, 0.0309, 0.25], ["Cu", "4c", 0, 0.1304, 0.25], ["Cu", "4c", 0, 0.2308, 0.25], ["Cu", "4c", 0, 0.3308, 0.25], ["Cu", "4c", 0, 0.4314, 0.25], ["Cu", "8g", 0.2385, 0.984, 0.25], ["Cu", "8g", 0.2466, 0.5841, 0.25], ["Cu", "8g", 0.2474, 0.6843, 0.25], ["Cu", "8g", 0.248, 0.784, 0.25], ["Cu", "8g", 0.2489, 0.8838, 0.25], ["Sn", "4c", 0, 0.5338, 0.25], ["Sn", "4c", 0, 0.6338, 0.25], ["Sn", "4c", 0, 0.7339, 0.25], ["Sn", "4c", 0, 0.8337, 0.25], ["Sn", "4c", 0, 0.9332, 0.25]]}}, "measured": ["The calculation began from the structure of COD 2310774 (Müller and Lidin, Acta Crystallographica B, 2014, doi:10.1107/S205252061401806X)."], "notes_on_the_results": {"notes": ["Relaxed Cu₃Sn: space group Cmcm, 40 atoms in the primitive cell, 17.02 Å³ per atom, 7.54 g/cm³", "Neighbours: Cu1, Cu2, Cu3, Cu4 and Cu5 have 6 Cu at 2.60 to 2.64 Å and 4 Sn at 2.87 to 3.12 Å. Cu6, Cu7, Cu8, Cu9 and Cu10 have 7 Cu at 2.60 to 2.89 Å and 4 Sn at 2.84 to 3.20 Å. Sn1, Sn2, Sn3, Sn4 and Sn5 have 12 Cu at 2.84 to 3.20 Å [distorted anticuboctahedron]. The shortest Sn–Sn distance is 3.84 Å.", "Formation energy: 0.109 eV per atom, from fcc Cu (space group Fm-3m) and grey Sn (space group Fd-3m).", "Magnetism: no moments. No lower state came from starting with parallel spins.", "Band gap (vdW-DF2): none, so it is a metal. The density of states at the Fermi level, averaged over about 0.1 eV, is 0.30 per eV per atom."]}, "run_times": {"this_calculation": ["The learned potential PET-MAD, first guess at the structure, which DFT may not use (40 atoms): 15 s on 4 vCPUs (Intel Xeon).", "VASP, vdW-DF2 single point, 4 runs (40 atoms): from 9.1 min (56 k-points, light settings) to 41 min (56 k-points, spin-polarised, light settings) on 32 vCPUs, summing to 88 min.", "The learned potential PET-OMat, finite-difference Hessian to precondition DFT's relaxation, 2 runs (40 atoms): 12 to 16 s each on 4 vCPUs.", "VASP, vdW-DF2 relaxation, 2 runs (40 atoms, 49 k-points): 90 min (7 steps) and 2.2 h (12 steps) on 32 vCPUs.", "VASP, vdW-DF2 single point with band energies (40 atoms, 70 k-points, bands at 68 k-points): 44 min on 32 vCPUs (AMD EPYC).", "Together these used 190 vCPU-hours."]}}